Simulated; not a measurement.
{"series": "B in place of C at the dislocations of 3C-SiC", "what_changes": "the dislocation", "about": "These values are gathered from the members' own records, and the series may have further members that aren't given here. A pair of members is compared in the methods that have both. The methods disagree on it if two put it in opposite orders, each by more than any stated margin, and it's otherwise too close to tell if one is within that margin. Signs are counted likewise. A percentage is null where the mean size is within the margin. Agreement between methods doesn't show that they're right.", "quantities": [{"quantity": "the binding energy at the best place found, with the Fermi level at mid-gap unless a note says otherwise, in eV (positive for attraction)", "methods_and_checks": ["Plane-wave PAW DFT, on periodic arrays of dislocations 1 to 4 nm apart. r²SCAN relaxed the structures, and the other methods are single points. This kind of calculation missed its small check against measurements. In Si, r²SCAN binds neutral O 44% and neutral B 90% more strongly than measured, and neutral Au 53% more weakly, though measurements average over sites. A weaker check of sites, mostly against images of nitride alloys, passed with 9 of 10: in eight cases in GaN, AlN and diamond (four from one experiment) r²SCAN puts the solute on the observed side of the core, as its size alone would, and in GaN it picks the dislocation that gathers more Al, but not the one that gathers more Mg. Binding energies in other hosts, and the charge levels, are unchecked."], "members": [{"member": "90° Shockley partial (C core; double period)", "note": "Its charge is 0 at the core and −1 in the perfect crystal.", "r²SCAN": 1.56, "HSE06": 1.63, "dielectric-dependent r²SCAN hybrid": 1.64}, {"member": "90° Shockley partial (Si core; double period)", "note": "Its charge is +1 at the core and −1 in the perfect crystal.", "r²SCAN": 1.53, "HSE06": 1.78, "dielectric-dependent r²SCAN hybrid": 1.67}, {"member": "30° Shockley partial (C core)", "note": "Its charge is 0 at the core and −1 in the perfect crystal.", "r²SCAN": 1.07, "HSE06": 1.12, "dielectric-dependent r²SCAN hybrid": 1.13}, {"member": "30° Shockley partial (Si core)", "note": "Its charge is +1 at the core and −1 in the perfect crystal.", "r²SCAN": 1.0, "HSE06": 1.21, "dielectric-dependent r²SCAN hybrid": 1.11}, {"member": "Lomer edge dislocation (C core)", "note": "Its charge is 0 at the core and −1 in the perfect crystal. Its record lists doubts.", "r²SCAN": 1.07, "HSE06": 1.09, "dielectric-dependent r²SCAN hybrid": 1.08}, {"member": "Lomer edge dislocation (Si core)", "note": "Its charge is −1 at the core and −1 in the perfect crystal. Its record lists doubts.", "r²SCAN": 1.63, "HSE06": 1.67, "dielectric-dependent r²SCAN hybrid": 1.68}, {"member": "perfect screw dislocation (glide set)", "note": "Its charge is 0 at the core and −1 in the perfect crystal.", "r²SCAN": 1.32, "HSE06": 1.38, "dielectric-dependent r²SCAN hybrid": 1.4}], "agreement": {"margin": 0.03, "all methods": {"on_each_member's_sign": {"agree": 7, "disagree": 0}, "on_each_pair's_order": {"agree": 16, "disagree": 3, "too_close_to_tell": 2}}, "HSE06 against r²SCAN": {"on_each_member's_sign": {"agree": 7, "disagree": 0}, "on_each_pair's_order": {"agree": 16, "disagree": 3, "too_close_to_tell": 2}, "mean_difference": 0.1, "mean_absolute_difference_as_percent_of_the_mean_size": 7.6, "mean_absolute_difference_in_changes_between_members_as_percent_of_their_mean_size": 31.5}, "dielectric-dependent r²SCAN hybrid against r²SCAN": {"on_each_member's_sign": {"agree": 7, "disagree": 0}, "on_each_pair's_order": {"agree": 16, "disagree": 0, "too_close_to_tell": 5}, "mean_difference": 0.0757, "mean_absolute_difference_as_percent_of_the_mean_size": 5.8, "mean_absolute_difference_in_changes_between_members_as_percent_of_their_mean_size": 15.9}}}]}